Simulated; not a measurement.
{"formula": "TlBe2F5", "space_group": "C2/c", "property": "spin–orbit splittings at the band edges", "method": {"name": "r²SCAN with spin–orbit coupling", "program": "dft", "known_error": "In our tests on 11 semiconductors with no atom heavier than tellurium, r²SCAN's split-off energies were typically 5% under the measured ones (in Carrier and Wei, arXiv:cond-mat/0403409), while its gaps are usually too narrow, and its spin splittings have had only one test against measurement (Sakano et al., arXiv:1205.3005)."}, "notes": ["The bands, and so the gap, were made self-consistent with spin–orbit coupling, with no atom moved.", "The crystal has an inversion, which with time reversal keeps every level twofold, so no band's spins are split.", "Coordinates of k are in the reciprocal axes of the conventional cell.", "The remaining notes are on the crystal's structure and ground state.", "Without spin–orbit coupling, the gap in r²SCAN of a halide of Tl or Pb is typically about 10% too narrow.", "With spin–orbit coupling a gap in r²SCAN is usually too narrow, so it needn't be nearer the real one than the gap without."], "structure": {"cell": {"a": 8.053, "b": 4.634, "c": 12.253, "beta": 91.19}, "sites": [["Tl", "4a", 0, 0, 0], ["Be", "8f", 0.1675, 0.4791, 0.2034], ["F", "4e", 0, 0.5907, 0.25], ["F", "8f", 0.1701, 0.4948, 0.5815], ["F", "8f", 0.1892, 0.1564, 0.2398]], "relaxed_in": "r²SCAN", "starting_structure": "a calculated one from the Materials Project"}, "values": {"r²SCAN_gap_without_the_coupling_eV": 5.14, "r²SCAN_gap_with_the_coupling_eV": 4.93, "valence_top_at": "near k = (1, 0.33, 0)", "conduction_bottom_at": "Γ", "valence_spin_splitting_meV": 0, "valence_spin_splitting_coefficient_α_eV_Å": 0, "conduction_spin_splitting_meV": 0, "conduction_spin_splitting_coefficient_α_eV_Å": 0}, "ground_state": {"method": "r²SCAN", "program": "dft", "energy_above_hull_meV_per_atom": 3, "magnetic_order": "none"}, "notes_on_the_results": {"notes": ["Without the coupling, neither edge is a threefold level that lies clear of the other bands, so no split-off energy is given.", "The remaining notes are on the crystal's structure and ground state.", "The crystal's relaxation began in space group P2/c with 32 atoms in the primitive cell, and ended within 0.03 Å of the higher symmetry of space group C2/c."]}, "run_times": {"this_property": ["r²SCAN+SOC single point with band energies (16 atoms, 50 k-points, with a search for the band edges over many further k-points): 12 s on 16 vCPUs (AMD EPYC)."]}}